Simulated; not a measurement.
{"formula": "Sr4Ni3C5", "space_group": "C2/m", "property": "relaxed structure and formation energy", "method": {"name": "r²SCAN", "program": "dft", "known_error": "On alloys and other crystals with few anions or none in our tests, it missed measured formation enthalpies by 0.05 eV per atom and volumes by 1.5% on average. Its competing phases and elements may have used any of our builds. Put on one zero, their energies agreed within 0.13 meV per atom in nine of ten, but about one magnetic run in fifty ended in another state."}, "notes": ["A learned potential took the relaxation's first steps, and DFT finished it. No distortion of lower symmetry was looked for, except any that an order of spins or orbitals brings, so the crystal may be unstable against one.", "The hull is built from a list of measured and predicted phases of these elements, in the same method. Most of those were relaxed by a learned potential and then loosely by DFT, which in a few left the potential's cell as it was.", "In our tests the cohesive energies of 22 transition metals missed by 0.4 eV per atom on average, and a compound carries its elements' errors in proportion.", "The states at the Fermi level are averaged over about 0.1 eV.", "A label such as Sr1 counts that element's sites, in the structure's order.", "Our list of phases has no other structure of this formula, so none was compared."], "structure": {"cell": {"a": 11.38, "b": 3.892, "c": 10.186, "beta": 109.63}, "sites": [["Sr", "4i", 0.0973, 0, 0.396], ["Sr", "4i", 0.2539, 0, 0.8409], ["Ni", "2a", 0, 0, 0], ["Ni", "4i", 0.4621, 0, 0.1589], ["C", "2b", 0, 0.5, 0], ["C", "4i", 0.3377, 0, 0.3855], ["C", "4i", 0.4027, 0, 0.303]], "relaxed_in": "r²SCAN", "before_relaxation": {"source": "a calculated one, made by putting other elements into a structure from the Materials Project or the Crystallography Open Database and relaxing it with the learned potential PET-OMat", "space_group": "C2/m", "cell": {"a": 11.588, "b": 3.901, "c": 10.177, "beta": 110.04}, "sites": [["Sr", "4i", 0.0987, 0, 0.3961], ["Sr", "4i", 0.2546, 0, 0.8411], ["Ni", "2a", 0, 0, 0], ["Ni", "4i", 0.4619, 0, 0.1598], ["C", "2b", 0, 0.5, 0], ["C", "4i", 0.3355, 0, 0.3851], ["C", "4i", 0.4018, 0, 0.3047]]}}, "values": {"formation_energy_eV_per_atom": -0.186, "energy_above_hull_meV_per_atom": 0, "cohesive_energy_eV_per_atom": 5.12, "band_gap_eV": 0.0, "states_at_fermi_level_per_eV_per_atom": 0.21, "unenhanced_sommerfeld_coefficient_mJ_per_K2_per_mol_of_atoms": 0.49, "density_g_per_cm3": 4.59, "volume_Å3_per_atom": 17.7, "magnetic_order": "none", "dimensions_of_bonding": 3, "is_polar": false, "nearest_neighbours_Å": {"C–C": 1.29, "Ni–C": 1.81, "Sr–C": 2.71}, "neighbours": {"Sr1": "5 C (1 at 2.77 and 4 at 2.86 Å) [2 more C at 3.51 Å]", "Sr2": "5 C (2 at 2.71, 1 at 2.72 and 2 at 2.93 Å)", "Ni1": "2 C at 1.95 Å (180° apart) and 4 Ni at 2.66 Å", "Ni2": "2 C at 1.81 Å (172° apart) and 2 Ni at 2.66 Å", "C1": "4 Ni (2 at 1.81 and 2 at 1.95 Å) and 2 Sr at 2.72 Å", "C2": "1 C at 1.29 Å and 5 Sr (1 at 2.77, 2 at 2.86 and 2 at 2.93 Å)", "C3": "1 C at 1.29 Å, 1 Ni at 1.81 Å (C–C–Ni 168°) and 4 Sr (2 at 2.71 and 2 at 2.86 Å)"}, "shortest_distances_of_other_pairs_Å": {"Sr–Ni": 3.08, "Sr–Sr": 3.54}, "lowest_mixture_of_other_formulas": [{"formula": "SrNiC2", "space_group": "Amm2", "share_of_atoms": 0.833, "formation_energy_eV_per_atom": -0.188, "structure_is_from": "Alexandria"}, {"formula": "Sr", "share_of_atoms": 0.097}, {"formula": "Sr2Ni3", "space_group": "P-3m1", "share_of_atoms": 0.069, "formation_energy_eV_per_atom": -0.048, "structure_is_from": "OQMD"}], "energy_above_that_mixture_meV_per_atom": -26}, "notes_on_the_results": {"notes": ["Through its 5 C, Sr1 shares edges with 6 Sr, and corners with 6 Sr (Sr–C–Sr 86 to 175°). Through its 5 C, Sr2 shares edges with 4 Sr, and corners with 7 Sr (Sr–C–Sr 86 to 180°). That count leaves out Ni.", "The formation energy is relative to fcc Sr (ferromagnetic in r²SCAN, unlike the real metal; the moments lower that metal by about 8 meV per Sr atom), ferromagnetic fcc Ni and graphite.", "The relaxed crystal is itself among the listed phases, one built by analogy with a form of Ca₄Ni₃C₅.", "No lower state came from starting with parallel or opposed spins.", "It has no gap, as the valence and conduction bands overlap, by at least 0.41 eV."]}, "run_times": {"relaxation_and_ground_state": ["The learned potential PET-OMat, first guess at the structure, which DFT may not use (12 atoms): 11 s on 4 vCPUs (AMD EPYC).", "r²SCAN single point, 4 runs (12 atoms): from 16 s (180 k-points, light settings) to 19 s (162 k-points, light settings) on 4 vCPUs (AMD EPYC), summing to 68 s.", "r²SCAN single point, 7 runs: from 10 s (12 atoms, 162 k-points, spin-polarised, light settings) to 30 s (24 atoms, 90 k-points, spin-polarised, light settings) on 16 vCPUs (AMD EPYC), summing to 2.1 min.", "r²SCAN relaxation (12 atoms, 180 k-points, 5 steps): 13 s on 16 vCPUs (AMD EPYC).", "r²SCAN single point with band energies, 2 runs (12 atoms, 200 k-points): 9 s (bands at 21 k-points) and 20 s (bands at 315 k-points) on 16 vCPUs (AMD EPYC).", "Together these used 51 vCPU-minutes."]}}